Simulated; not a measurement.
{"property": "XPS core-level shifts at a defect", "host": "α-quartz SiO₂", "formula": "SiO2", "space_group": "P3_221", "defect": "C on a site of Si next to Zr on a site of Si", "symbol": "C_Si–Zr_Si(0)", "charge": 0, "series": ["Core-level shifts of C in α-quartz SiO₂", "Core-level shifts of Zr in α-quartz SiO₂", "Core-level shifts of the host's atoms around a guest on a site of Si next to Zr on a site of Si in α-quartz SiO₂"], "method": "Every value is calculated by DFT, and not measured, in the plane-wave PAW program VASP 6.6.1. The cell has 144 sites, on a lattice from r²SCAN in our DFT code, with one mean-value k-point, a cutoff of 410 eV and the PAW files C, O, Si_GW and Zr_sv. The start is the lowest state of this charge in an earlier search of many sites, shapes and spins, in r²SCAN and HSE06. Its relaxation is in the meta-GGA r²SCAN, as a closed shell. That state's bonds, charges and core levels are used to choose at most three atoms, within 5.5 Å of the defect. On that structure, r²SCAN, the screened hybrid HSE06 and the GGA PBEsol give each one's binding energy as the difference of two total energies (ΔSCF), without and with a whole core hole. Its electron leaves the cell, the valence electrons relax, and the atoms and the other core electrons are held. The hole has no spin, and there is no spin–orbit coupling. Such an energy holds a constant of the PAW file, so only its shift is given, from a reference in the same supercell. Our own code aligns each cell with the perfect one by its far atoms' core levels, and takes out the potential of a charged defect's images, as Kumagai and Oba's point charges (Phys. Rev. B 89, 195205) in the crystal's calculated static permittivity. Bader charges are from critic2, with the smooth valence density summed in the whole density's basins, so they can differ from all-electron ones. The warm-ups start from neutral atoms' density, which in a charged cell draws a harmless warning from VASP's mixer (BRMIX).", "definitions": "A positive shift is to a higher binding energy. It's that between two peaks of one sample, with one Fermi level, in the limit of few defects. A defect that moves the Fermi level also moves all the peaks together, which isn't counted. A charged defect's own potential is counted, with no screening by free carriers or by a nearby defect of the other sign. The initial-state part is from the Kohn–Sham core level in the ground state, and the screening part is the rest, which is negative where the electrons screen the hole better than at the reference. The final state is the one that an SCF with a closed shell reached, and there are no satellites, widths or intensities. Few atoms lie beside a dilute defect, so a shift doesn't show that its peak could be seen. A small v is a vacancy.", "lab_check": "This method missed its lab check, whose mark was a mean miss of 25%. On 36 shifts of a host's atom with one or two known bonds changed, r²SCAN's mean miss was 0.63 eV, or 56% of the measured shifts' mean size (59% in HSE06 and 52% in PBEsol). Of the 34 that were measured at 0.3 eV or more, it gave 33 the right sign and 1 almost no shift, but it gave the smaller shift of Si–H in silicon the wrong sign. All are lines of O, C, Si, Ge or As, so no metal's line was checked, and none was measured at a lone defect in a bulk crystal. They are of the same bond at a surface, at an interface or in a film, where its strain, screening and charge differ. Our shift was too large in 13 of the 14 where our defect was charged (mostly O–H), and too small in 15 of the 22 where it was neutral. On 6 shifts between two forms of a guest, mostly in heavily doped or implanted samples, r²SCAN's mean miss was 2.55 eV (89%), with every sign right. Most of that miss is from two shifts in SiO₂ between forms of opposite charge, which it made about 2.5 times too large.", "known_error": "In our tests in r²SCAN, a cell about twice as large moved 35 shifts at 16 charged defects by a mean 0.02 eV (1.5% of their mean size) and at most 0.08, and 12 shifts at 6 neutral ones by a mean 0.04 eV (6%) and at most 0.15, at a deep defect in silicon. A cutoff of 600 eV with harder PAW files for the light elements moved 20 shifts by a mean 0.01 eV (0.7%). Like atoms' core levels in the perfect cells differ by up to 0.04 eV, and mostly by under 0.01, so a shift of under 0.1 eV means little. Searching 61 defects again, with three times the random moves, found a lower state at 7 of their 183 stable charges (4%).", "lines": [{"line": "C 1s", "atom": "C1", "which": "the defect's own C", "neighbours_in_r²SCAN": "4 O at 1.36 to 1.41 Å", "Bader_charge_in_r²SCAN_e": 2.31, "against": "the line of C_Si(0) in the same crystal", "shift_eV": {"r²SCAN": -0.58, "HSE06": -0.58, "PBEsol": -0.55}, "agreement_between_methods": "The three methods agree on the sign. They span 0.03 eV, or 5% of their mean size.", "parts_in_r²SCAN_eV": {"initial_state": -0.48, "screening": -0.1}, "alignment_and_images_included_in_r²SCAN_eV": 0.08, "reference_sites_in_r²SCAN": [{"neighbours": "4 O at 1.39 to 1.40 Å", "Bader_charge_e": 2.32}]}, {"line": "Zr 3d", "atom": "Zr2", "which": "the defect's own Zr", "neighbours_in_r²SCAN": "4 O at 1.93 to 1.97 Å", "Bader_charge_in_r²SCAN_e": 2.64, "against": "the line of Zr_Si(0) in the same crystal", "shift_eV": {"r²SCAN": 0.18, "HSE06": 0.2, "PBEsol": 0.16}, "agreement_between_methods": "The three methods agree on the sign. They span 0.04 eV, or 22% of their mean size.", "parts_in_r²SCAN_eV": {"initial_state": 0.24, "screening": -0.06}, "alignment_and_images_included_in_r²SCAN_eV": -0.04, "reference_sites_in_r²SCAN": [{"neighbours": "4 O at 1.93 to 1.94 Å", "Bader_charge_e": 2.63}]}, {"line": "O 1s", "atom": "O3", "which": "the O whose bonds the defect changes most, or one of several such, which is on or near a site of its own, 1.4 Å from the nearest part of the defect", "neighbours_in_r²SCAN": "1 C at 1.36 Å and 1 Zr at 1.97 Å", "Bader_charge_in_r²SCAN_e": -1.25, "against": "the line of O in the perfect crystal", "shift_eV": {"r²SCAN": -0.51, "HSE06": -0.48, "PBEsol": -0.48}, "agreement_between_methods": "The three methods agree on the sign. They span 0.03 eV, or 6% of their mean size.", "parts_in_r²SCAN_eV": {"initial_state": 0.1, "screening": -0.61}, "alignment_and_images_included_in_r²SCAN_eV": 0.03, "reference_sites_in_r²SCAN": [{"neighbours": "2 Si at 1.61 to 1.62 Å", "Bader_charge_e": -1.62}]}], "structure_in_r²SCAN": {"shape": "One C lies on a 4-fold site of Si, with 4 O at 1.36 to 1.41 Å. One Zr lies 0.32 Å from a 4-fold site of Si, with 4 O at 1.93 to 1.97 Å. Those two atoms are 3.09 Å apart.", "largest_force_eV_per_Å": 0.02, "triplet_above_the_closed_shell_at_this_structure_and_k_point_eV": 6.54, "nearest_and_most_shifted_atoms": {"columns": "atom, x, y and z (Å from the defect's middle), Bader charge (e), and initial-state shift (eV; C 1s, O 1s, Si 2p and Zr 3d) from its own site in the perfect crystal, or for one of the defect's own atoms from its reference", "rows": ["C1 1.246 0.195 -0.891 +2.31 -0.48", "Zr2 -1.246 -0.195 0.891 +2.64 +0.24", "O3 0.557 -0.404 0.116 -1.25 +0.10", "O4 1.209 -0.604 -2.032 -1.40 +0.44", "O5 2.556 0.426 -0.464 -1.39 +0.46", "O6 0.654 1.434 -1.231 -1.39 +0.43", "O7 -2.508 0.502 -0.390 -1.44 -0.30", "O8 -1.290 1.092 2.338 -1.44 -0.35", "O9 -2.043 -1.776 1.682 -1.45 -0.31", "Si10 2.020 -1.919 -2.558 +3.23 +0.12", "Si11 3.395 0.031 0.902 +3.22 +0.23", "Si12 -0.245 2.094 -2.445 +3.23 +0.24", "O13 2.879 -2.597 -1.375 -1.61 +0.12", "Si14 -4.012 0.261 -0.897 +3.22 -0.17", "Si15 -3.036 -2.165 2.890 +3.22 -0.20", "Si16 -0.419 2.294 2.947 +3.22 -0.22"]}, "references": {"C_Si(0)": "One C lies on a 4-fold site of Si, with 4 O at 1.39 to 1.40 Å.", "Zr_Si(0)": "One Zr lies on a 4-fold site of Si, with 4 O at 1.93 to 1.94 Å."}, "primitive_cell_Å": ["4.9192 0.0000 0.0000", "-2.4596 4.2602 0.0000", "0.0000 0.0000 5.4160"], "supercell_matrix": [[-2, 1, 0], [-2, -3, 0], [2, 1, 2]], "nearest_image_Å": 13}, "run_times": ["r²SCAN relaxation in VASP, with core levels and a triplet's single point, 3 runs (144 atoms): 675 to 1,239 s each on 16 vCPUs (AMD EPYC, Intel Xeon).", "r²SCAN relaxation of the perfect cell in VASP, with core levels and Bader charges (144 atoms): 271 s on 16 vCPUs (Intel Xeon).", "r²SCAN single point in VASP, and its Bader charges in critic2, 4 runs (144 atoms): 190 to 244 s each on 16 vCPUs (AMD EPYC, Intel Xeon).", "r²SCAN single points without a core hole and with each, in VASP, from a semilocal warm-up, 4 runs (144 atoms): 248 to 1,053 s each on 16 vCPUs (AMD EPYC).", "HSE06 single point without a core hole, in VASP, from a semilocal warm-up, 4 runs (144 atoms): 511 to 903 s each on 16 vCPUs (AMD EPYC).", "HSE06 single point with a core hole, in VASP, from a semilocal warm-up, 6 runs (144 atoms): 548 to 1,044 s each on 16 vCPUs (AMD EPYC, Intel Xeon).", "PBEsol single points without a core hole and with each, in VASP, from a semilocal warm-up, 4 runs (144 atoms): 157 to 300 s each on 16 vCPUs (AMD EPYC).", "PBEsol single point without a core hole, in VASP, from a semilocal warm-up (144 atoms): 74 s on 16 vCPUs (Intel Xeon)."]}